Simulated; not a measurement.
{"material": "amorphous Y₀.₉Si₀.₁O₁.₅₅ on monolayer MoS₂", "family": "amorphous insulators on monolayer channels", "design": {"channel": "MoS2", "host": "Y", "guest": "Si", "share": 0.1, "nitrogen": 0}, "what": "one cell of amorphous Y₀.₉Si₀.₁O₁.₅₅", "formula": "Y36O62Si4", "method": "Quenched from the melt with the learned potential PET-MAD, which also gave the vibrations, and relaxed with its cell in r²SCAN (our DFT code). The gap with vibrations is from one snapshot, so its difference from the gap at rest is noisy. A gap is at Γ. It passes over one filled level for every 20 anions, and up to as many empty ones that are spread over fewer than ten atoms. The optical permittivity is from r²SCAN in VASP.", "check_against_measurements": {"summary": "This method failed its check, against 20 barriers for holes by photoemission on MoS₂ and WS₂ of one or more layers. A change of insulator was 1.31 eV off (root mean square), where 0.5 was allowed and predicting no change gives 1.28. The values were 1.0 eV off, and the worst, one each of TiO₂ and ZnO, 2.5 eV. Three changes of channel on silica were 0.95 eV off, against 0.57. Six conduction edges by internal photoemission were from 0.4 eV too low to 1.4 eV too high. These figures are from before hydrogen was tethered to the anions in the melt. The channel's gap, which the barrier for electrons subtracts, is unchecked, as are the density, the permittivity and the bonds.", "properties": {}}, "caveats": ["By our own rule, a cell is partly crystallised if its cations' strongest Bragg peak is over half a perfect crystal's. Glassy ones have 0.15 to 0.4 of it, and some lie between.", "The hybrid's gaps of these glasses can miss those of real films by about 2 eV either way. Silica's is 9.9 eV against a measured 8.9 (Afanas'ev and Stesmans, 2000)."], "quench_ps": 13.8, "partly_crystallised": false, "density_g_cm3": 4.886, "optical_permittivity_zz": 3.696, "gap_ev": {"r2scan": 4.222, "hse06": 5.238, "dielectric_dependent_pbe0": 6.163, "dielectric_dependent_pbe0_with_vibrations": 5.875}, "cations": {"Si": {"anions_around": 4.0, "median_bond_angstrom": 1.631}, "Y": {"anions_around": 6.528, "median_bond_angstrom": 2.308}}, "largest_force_left_ev_angstrom": 0.037, "structure_from_learned_potential": {"lattice_angstrom": [[11.379, 0.0, 0.0], [0.0, 11.379, 0.0], [0.0, 0.0, 11.379]], "sites_fractional": [["O", 0.3532, 0.9819, 0.7965], ["Y", 0.9608, 0.8672, 0.6214], ["Y", 0.1995, 0.372, 0.4295], ["O", 0.0782, 0.0174, 0.5339], ["Y", 0.1985, 0.8961, 0.4192], ["O", 0.1044, 0.7515, 0.5143], ["O", 0.638, 0.2547, 0.8055], ["Y", 0.4288, 0.3658, 0.2466], ["O", 0.6608, 0.7178, 0.037], ["O", 0.42, 0.4476, 0.8573], ["Y", 0.0182, 0.7322, 0.1221], ["O", 0.621, 0.6436, 0.5974], ["O", 0.9068, 0.7298, 0.2868], ["O", 0.9359, 0.2209, 0.8342], ["Y", 0.9894, 0.6223, 0.4219], ["Y", 0.7927, 0.4626, 0.9406], ["O", 0.4015, 0.0056, 0.0227], ["O", 0.3013, 0.2515, 0.326], ["Y", 0.042, 0.4437, 0.1368], ["O", 0.6099, 0.6837, 0.3451], ["O", 0.1081, 0.7712, 0.9418], ["Y", 0.2333, 0.9878, 0.1596], ["O", 0.1171, 0.9205, 0.7409], ["Y", 0.1145, 0.239, 0.9157], ["O", 0.652, 0.396, 0.6099], ["O", 0.2157, 0.6063, 0.7788], ["O", 0.1764, 0.8147, 0.2174], ["O", 0.7811, 0.1944, 0.6439], ["O", 0.4012, 0.5183, 0.1324], ["O", 0.5643, 0.1883, 0.329], ["Y", 0.2979, 0.5479, 0.9694], ["Y", 0.4874, 0.8403, 0.3374], ["Y", 0.7613, 0.7852, 0.8787], ["O", 0.9089, 0.4628, 0.7743], ["O", 0.1158, 0.0282, 0.2943], ["O", 0.7949, 0.2572, 0.4058], ["O", 0.0128, 0.2868, 0.4527], ["Y", 0.6906, 0.0948, 0.4607], ["O", 0.3354, 0.1997, 0.8745], ["Y", 0.7569, 0.8035, 0.3932], ["Y", 0.4902, 0.9086, 0.655], ["O", 0.3018, 0.2505, 0.5692], ["O", 0.4126, 0.5133, 0.6211], ["O", 0.1175, 0.5168, 0.3163], ["O", 0.582, 0.8148, 0.7968], ["Y", 0.516, 0.3127, 0.9499], ["Si", 0.8926, 0.3606, 0.4114], ["O", 0.8577, 0.7209, 0.53], ["Y", 0.2094, 0.0808, 0.6579], ["Y", 0.0377, 0.5936, 0.8501], ["Y", 0.2738, 0.6327, 0.5573], ["O", 0.9286, 0.0863, 0.0105], ["Y", 0.7809, 0.1123, 0.8478], ["Y", 0.5835, 0.6017, 0.1661], ["O", 0.3563, 0.5012, 0.3856], ["Y", 0.5222, 0.0892, 0.1686], ["O", 0.3308, 0.7504, 0.4068], ["O", 0.1598, 0.4737, 0.5851], ["Y", 0.7217, 0.309, 0.2121], ["Y", 0.4043, 0.1465, 0.4455], ["O", 0.8947, 0.4186, 0.2818], ["O", 0.3934, 0.7089, 0.916], ["O", 0.4458, 0.7547, 0.1686], ["O", 0.8948, 0.8477, 0.0287], ["Y", 0.7915, 0.5812, 0.6553], ["Y", 0.516, 0.8323, 0.9937], ["O", 0.0738, 0.2398, 0.1164], ["O", 0.1413, 0.4222, 0.939], ["Si", 0.3284, 0.0632, 0.9124], ["O", 0.3334, 0.9916, 0.539], ["Y", 0.959, 0.3121, 0.6708], ["Y", 0.2892, 0.3886, 0.7094], ["Y", 0.0155, 0.9362, 0.9031], ["Si", 0.6524, 0.2637, 0.66], ["Y", 0.7812, 0.9807, 0.1156], ["Y", 0.5116, 0.6227, 0.7588], ["O", 0.6011, 0.4396, 0.298], ["O", 0.3777, 0.7593, 0.6632], ["O", 0.6498, 0.9416, 0.2503], ["O", 0.3775, 0.999, 0.2867], ["Y", 0.2538, 0.7941, 0.8097], ["O", 0.6426, 0.4255, 0.0561], ["O", 0.1891, 0.0448, 0.9593], ["Y", 0.9782, 0.1, 0.3913], ["O", 0.8728, 0.3176, 0.0661], ["O", 0.1351, 0.2513, 0.7261], ["O", 0.4347, 0.2442, 0.102], ["O", 0.677, 0.1629, 0.0851], ["Si", 0.9384, 0.1951, 0.1041], ["O", 0.5931, 0.9245, 0.4917], ["O", 0.68, 0.961, 0.9585], ["O", 0.8634, 0.9519, 0.7795], ["O", 0.9136, 0.7151, 0.7622], ["Y", 0.2853, 0.6398, 0.2469], ["O", 0.8452, 0.9739, 0.4565], ["O", 0.8845, 0.4625, 0.5119], ["Y", 0.5491, 0.519, 0.4766], ["O", 0.8786, 0.1394, 0.2207], ["O", 0.932, 0.5673, 0.0238], ["O", 0.6985, 0.5875, 0.8277], ["O", 0.1611, 0.5936, 0.1028], ["O", 0.5616, 0.1718, 0.5918]]}, "structure_after_r2scan": {"lattice_angstrom": [[11.367, 0.006, -0.236], [0.006, 11.169, 0.207], [-0.236, 0.207, 11.534]], "sites_fractional": [["O", 0.3502, 0.9705, 0.8135], ["Y", 0.9584, 0.8713, 0.6157], ["Y", 0.2083, 0.3649, 0.4375], ["O", 0.083, 0.0092, 0.5297], ["Y", 0.2032, 0.8879, 0.4216], ["O", 0.103, 0.7421, 0.5115], ["O", 0.6498, 0.2838, 0.8008], ["Y", 0.4333, 0.3589, 0.2582], ["O", 0.6615, 0.7389, 0.0452], ["O", 0.4205, 0.4398, 0.8667], ["Y", 0.022, 0.7315, 0.1198], ["O", 0.5943, 0.6785, 0.6003], ["O", 0.9074, 0.7427, 0.278], ["O", 0.914, 0.2733, 0.8417], ["Y", 0.983, 0.6228, 0.4141], ["Y", 0.8015, 0.4356, 0.9206], ["O", 0.4003, 0.0093, 0.0328], ["O", 0.304, 0.2429, 0.3377], ["Y", 0.0412, 0.4376, 0.1377], ["O", 0.6158, 0.6867, 0.3468], ["O", 0.1093, 0.768, 0.9451], ["Y", 0.2253, 0.0022, 0.1647], ["O", 0.1167, 0.9069, 0.7387], ["Y", 0.0915, 0.2361, 0.9186], ["O", 0.6582, 0.4297, 0.6064], ["O", 0.2065, 0.6, 0.7847], ["O", 0.1795, 0.8145, 0.2169], ["O", 0.7846, 0.221, 0.6369], ["O", 0.4013, 0.5172, 0.1421], ["O", 0.5651, 0.1919, 0.3322], ["Y", 0.2961, 0.532, 0.9773], ["Y", 0.4862, 0.8373, 0.3307], ["Y", 0.7547, 0.7783, 0.8833], ["O", 0.9121, 0.4874, 0.7534], ["O", 0.1143, 0.0212, 0.3002], ["O", 0.8064, 0.2536, 0.3891], ["O", 0.0198, 0.2875, 0.4466], ["Y", 0.6954, 0.1134, 0.4742], ["O", 0.3518, 0.1978, 0.8702], ["Y", 0.7622, 0.8178, 0.3744], ["Y", 0.5021, 0.8591, 0.6324], ["O", 0.3022, 0.2314, 0.5776], ["O", 0.409, 0.4988, 0.6283], ["O", 0.1217, 0.5212, 0.3267], ["O", 0.5748, 0.8065, 0.8041], ["Y", 0.5259, 0.2998, 0.9589], ["Si", 0.8988, 0.3633, 0.4046], ["O", 0.8537, 0.7234, 0.5196], ["Y", 0.2126, 0.0657, 0.6604], ["Y", 0.0316, 0.6009, 0.8538], ["Y", 0.2588, 0.6205, 0.5765], ["O", 0.9316, 0.0938, 0.9952], ["Y", 0.7856, 0.1235, 0.8335], ["Y", 0.5837, 0.6041, 0.164], ["O", 0.3617, 0.4886, 0.3887], ["Y", 0.5187, 0.0899, 0.1796], ["O", 0.3437, 0.7377, 0.4188], ["O", 0.1549, 0.4463, 0.6014], ["Y", 0.7214, 0.3156, 0.2055], ["Y", 0.412, 0.1314, 0.4573], ["O", 0.8973, 0.4322, 0.279], ["O", 0.398, 0.6932, 0.9243], ["O", 0.4449, 0.7548, 0.1676], ["O", 0.8965, 0.8485, 0.0195], ["Y", 0.7809, 0.5974, 0.6507], ["Y", 0.508, 0.8389, 0.9857], ["O", 0.0776, 0.2226, 0.126], ["O", 0.1326, 0.416, 0.9499], ["Si", 0.3274, 0.0624, 0.9161], ["O", 0.3362, 0.9743, 0.5475], ["Y", 0.9749, 0.3366, 0.6627], ["Y", 0.2998, 0.3591, 0.7199], ["Y", 0.0149, 0.9327, 0.8926], ["Si", 0.6585, 0.2926, 0.6568], ["Y", 0.7722, 0.9742, 0.0981], ["Y", 0.5048, 0.6059, 0.7724], ["O", 0.6053, 0.4454, 0.297], ["O", 0.365, 0.7405, 0.6766], ["O", 0.6459, 0.9347, 0.2334], ["O", 0.3735, 0.999, 0.2915], ["Y", 0.2554, 0.7876, 0.8182], ["O", 0.6516, 0.4287, 0.0496], ["O", 0.1874, 0.0497, 0.957], ["Y", 0.9795, 0.0986, 0.3889], ["O", 0.8767, 0.3115, 0.0777], ["O", 0.1282, 0.2286, 0.7375], ["O", 0.4304, 0.2506, 0.1076], ["O", 0.6633, 0.1673, 0.0808], ["Si", 0.9408, 0.1824, 0.1066], ["O", 0.5817, 0.9505, 0.478], ["O", 0.6866, 0.9742, 0.9317], ["O", 0.8779, 0.9825, 0.7579], ["O", 0.9039, 0.7349, 0.7637], ["Y", 0.2858, 0.6346, 0.2513], ["O", 0.8423, 0.9804, 0.4611], ["O", 0.8871, 0.4606, 0.5054], ["Y", 0.5377, 0.5384, 0.4744], ["O", 0.879, 0.1108, 0.2111], ["O", 0.9298, 0.5594, 0.0165], ["O", 0.6997, 0.5846, 0.8262], ["O", 0.1619, 0.5866, 0.1073], ["O", 0.565, 0.2053, 0.5881]]}, "run_times": ["r²SCAN and HSE06 on the channel in our DFT code, 2 runs (3 to 12 atoms): 8 to 30 s each on 16 vCPUs (AMD EPYC, Intel Xeon).", "melt, quench and vibrations of the glass with PET-MAD, 6 runs (102 atoms): 940 to 2,115 s each on 4 vCPUs (AMD EPYC, Intel Xeon).", "r²SCAN relaxation of the glass in our DFT code, 6 runs (102 atoms): 167 to 469 s each on 16 vCPUs (AMD EPYC, Intel Xeon).", "levels of the glass in our DFT code, once with HSE06 and twice with dielectric-dependent PBE0, 6 runs (102 atoms): 212 to 444 s each on 16 vCPUs (AMD EPYC, Intel Xeon).", "melt and quench of the film with PET-MAD, 16 runs (119 atoms): 603 to 2,166 s each on 4 vCPUs (AMD EPYC, Intel Xeon).", "relaxation of the sheet on the film with PET-MAD and D3, 16 runs (155 atoms): 311 to 675 s each on 4 vCPUs (AMD EPYC).", "r²SCAN+rVV10 relaxation of the stack in our DFT code, 16 runs (155 atoms): 56 to 250 s each on 16 vCPUs (AMD EPYC, Intel Xeon)."]}